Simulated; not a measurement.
{"formula": "TlBi2MnO6", "space_group": "P1", "property": "band gap", "method": {"name": "HSE06, without phonons or spin–orbit coupling, but for the values that name the coupling", "program": "dft", "known_error": "In our tests on 44 magnetic insulators of 3d metals, HSE06 missed the measured gap, mostly an edge of absorption, by 0.7 eV on average, and was usually too wide."}, "notes": ["Whether the gap is direct is judged in the zone of the magnetic cell, which is twice as large as the crystal's primitive cell and folds its bands.", "That is with the moments along c, and is only an estimate, since a magnet's band edges may be other states in the two methods.", "The remaining notes are on the crystal's structure and ground state.", "r²SCAN+U can choose the wrong magnetic order, or give one to a crystal that really has none."], "values": {"band_gap_eV": 2.3, "gap_type": "indirect", "least_direct_gap_eV": 2.41, "band_gap_with_spin_orbit_eV": 2.28, "sizes_of_the_largest_moments_within_atomic_spheres_μB": {"Mn": 3.34}}, "structure": {"cell": {"a": 5.563, "b": 5.965, "c": 5.804, "alpha": 118.97, "beta": 90.63, "gamma": 117.46}, "sites": [["Tl", "1a", 0, 0, 0], ["Bi", "1a", 0.2555, 0.538, 0.8139], ["Bi", "1a", 0.7886, 0.5606, 0.3351], ["Mn", "1a", 0.494, 0.9613, 0.4595], ["O", "1a", 0.1412, 0.4611, 0.1481], ["O", "1a", 0.1961, -0.0287, 0.6242], ["O", "1a", 0.3419, -0.0246, 0.1595], ["O", "1a", 0.6261, 0.8354, 0.6586], ["O", "1a", 0.7107, 0.8481, 0.2162], ["O", "1a", 0.8367, 0.471, 0.6772]], "relaxed_in": "r²SCAN+U (U = 1.7 eV on Mn)", "starting_structure": "a calculated one from the Alexandria database"}, "ground_state": {"method": "r²SCAN+U", "program": "dft", "energy_above_hull_meV_per_atom": 78, "band_gap_eV": 1.25, "band_gap_with_spin_orbit_eV": 1.22, "magnetic_order": "antiferromagnetic"}, "notes_on_the_results": {"notes": ["The gap with spin–orbit coupling is HSE06's, less the 0.02 eV that the coupling takes from the gap in r²SCAN+U on this structure."]}, "run_times": {"this_property": ["HSE06 single point with band energies (20 atoms, 24 k-points, bands at 5 k-points, spin-polarised): 42 s on 16 vCPUs (AMD EPYC)."]}}